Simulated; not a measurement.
{"formula": "In4(P2S6)3", "space_group": "P2_1/c", "property": "relaxed structure and ground state", "method": {"name": "AM05", "program": "VASP 6.6.1", "in_general": "The crystal is relaxed with density functional theory in VASP, a plane-wave PAW code, using AM05, a GGA functional, with spin. DFT starts from a learned potential's guess (PET-MAD or PET-OMat) where that lies near the starting structure, and from the starting structure too where the guess goes far. A few collinear magnetic orders are tried wherever a moment survives, and the relaxation keeps the starting symmetry unless such an order lowers it. All this is at 0 K, for perfectly ordered crystals, without zero-point energy, spin–orbit coupling, a Hubbard U or long-range dispersion forces. VASP gives the energies, forces and stresses, and our own optimiser moves the atoms and the cell, with the stress corrected for the finite cutoff."}, "notes": ["Its formula, as written here, counts as 2 formula units."], "caution": "Some of these results are doubtful; see the notes after them.", "values": {"volume_Å3_per_atom": 37.72, "density_g_per_cm3": 1.92, "band_gap_eV": 1.7, "least_direct_gap_eV": 1.7, "magnetic_order": "none"}, "structure": {"cell": {"a": 11.128, "b": 10.558, "c": 18.327, "beta": 101.14}, "sites": [["In", "4e", 0.0006, 0.1479, 0.3243], ["In", "4e", 0.0016, 0.1783, 0.0095], ["P", "4e", 0.1015, 0.0082, 0.8471], ["P", "4e", 0.1021, 0.5138, 0.6784], ["P", "4e", 0.1017, 0.0042, 0.5088], ["S", "4e", 0.1478, 0.5053, 0.5738], ["S", "4e", 0.1499, 0.5086, 0.909], ["S", "4e", 0.1474, 0.1746, 0.9053], ["S", "4e", 0.1544, 0.0154, 0.7482], ["S", "4e", 0.1504, 0.6568, 0.0715], ["S", "4e", 0.1548, 0.6513, 0.4048], ["S", "4e", 0.1551, 0.6756, 0.7329], ["S", "4e", 0.1567, 0.146, 0.2349], ["S", "4e", 0.1547, 0.156, 0.5743]], "relaxed_in": "AM05", "starting_structure": "a measured one from the Crystallography Open Database", "before_relaxation": {"space_group": "P2_1/c", "cell": {"a": 6.842, "b": 10.528, "c": 18.266, "beta": 107.67}, "sites": [["In", "4e", 0.0017, 0.1505, 0.3237], ["In", "4e", 0.0024, 0.1801, 0.012], ["P", "4e", 0.1702, 0.008, 0.8538], ["P", "4e", 0.1697, 0.5129, 0.6851], ["P", "4e", 0.1706, 0.0023, 0.5161], ["S", "4e", 0.2454, 0.5045, 0.5837], ["S", "4e", 0.2462, 0.5104, 0.918], ["S", "4e", 0.2476, 0.1735, 0.9162], ["S", "4e", 0.2523, 0.0173, 0.7567], ["S", "4e", 0.2518, 0.6574, 0.0814], ["S", "4e", 0.259, 0.6532, 0.4138], ["S", "4e", 0.2588, 0.674, 0.7457], ["S", "4e", 0.261, 0.149, 0.2445], ["S", "4e", 0.2622, 0.155, 0.5847]]}}, "measured": ["The calculation began from the structure of COD 2106499 (Diehl and Carpentier, Acta Crystallographica B 34, 1097, 1978)."], "notes_on_the_results": {"notes": ["Relaxed In₄(P₂S₆)₃ (its formula unit is taken as In₂P₃S₉): space group P2_1/c, 56 atoms in the primitive cell, 37.72 Å³ per atom, 1.92 g/cm³", "Neighbours: In1 and In2 have 6 S at 2.57 to 2.78 Å [InS₆ octahedron, angles 79 to 105°]. P1, P2 and P3 have 3 S at 2.01 to 2.08 Å and 1 P at 2.22 to 2.23 Å. S1, S3 and S5 have 1 P at 2.06 to 2.08 Å and 2 In at 2.66 to 2.78 Å. S2, S4, S6, S7, S8 and S9 have 1 P at 2.01 to 2.02 Å and 1 In at 2.57 to 2.63 Å (P–S–In 99 to 107°). The shortest In–In distance is 3.78 Å.", "The strongest bonds, judged by their lengths, form layers, and the shortest contact between those is S–S at 7.80 Å.", "DFT ends in this structure from a learned potential's guess, which lay near the starting structure.", "Elemental S couldn't be calculated in AM05, so there is no formation energy.", "Magnetism: no moments survive from a start with parallel spins.", "Band gap (AM05): 1.70 eV, direct, at Γ."], "on_the_method": {"caveats": ["Its layers, chains or molecules are all but unbound in this functional, so its volume probably depends on where the relaxation stopped."]}}, "run_times": {"this_calculation": ["The learned potential PET-MAD, first guess at the structure, which DFT may not use (56 atoms): 12 s on 4 vCPUs (Intel Xeon).", "VASP, AM05 single point (56 atoms, 4 k-points, spin-polarised, light settings): 97 min on 32 vCPUs (AMD EPYC).", "The learned potential PET-OMat, finite-difference Hessian to precondition DFT's relaxation, 5 runs (56 atoms): 15 to 29 s each on 4 vCPUs (AMD EPYC), summing to 1.7 min.", "VASP, AM05 relaxation, unconverged (56 atoms, 4 k-points, 26 steps): 94 min on 32 vCPUs (AMD EPYC).", "VASP, AM05 relaxation, 4 runs (56 atoms): from 62 min (4 k-points, 12 steps) to 3.5 h (4 k-points, 6 steps) on 32 vCPUs (AMD EPYC), summing to 8.8 h.", "VASP, AM05 single point with band energies (56 atoms, 9 k-points, bands at 37 k-points): 2.9 h on 32 vCPUs (Intel Xeon).", "Together these used 475 vCPU-hours."]}}